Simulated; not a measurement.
{"formula": "Ca2Bi2Se5", "space_group": "P-3m1", "property": "point defect", "of": {"defect": "Bi on Se's site", "site": ["Se", "2d", "1/3", "2/3", 0.4147]}, "method": {"name": "DD-RSH-CAM supercell at one k-point, with the atoms held where r²SCAN+rVV10 left them after a search in PBEsol, and corrected for its size", "program": "VASP 6.6.1, with our DFT code for the band gap and the permittivities, and pydefect 0.10.1 for the correction"}, "notes": ["Charges from +3 to −1 were calculated, in a supercell of 63 atoms whose images lie 11.0 Å apart. There, at one mean-value k-point, away from Γ, VASP relaxed 20 defect structures with PBEsol, and then, with r²SCAN+rVV10, the best at each charge that the defect held. A relaxation stops, often at its first step in the second functional, once it is predicted to gain under 4 meV more in the first or 8 meV in the second, and that gain is counted. One that runs out of steps may have up to 50 meV left. The size correction (after Kumagai and Oba) uses a static permittivity of 12 to 37 by axis. Of three sites it is on the one that is lowest at a charge of −1, by 1.33 and 2.39 eV in PBEsol. Its other charges were started only there, and on another site its levels may differ.", "Only the nearest neighbours are listed, so longer bonds may be left out.", "The remaining notes are on the crystal's structure and ground state.", "The ground state's two gaps alone don't show whether spin–orbit coupling has inverted the bands.", "Without spin–orbit coupling, the gap in r²SCAN+rVV10 of a compound of Pb, Bi or Po can be far wider than the real one, as it is in PbTe and Bi₂Te₃.", "With spin–orbit coupling a gap in r²SCAN+rVV10 is usually too narrow, unless the bands are inverted, so it needn't be nearer the real one than the gap without."], "structure": {"cell": {"a": 4.163, "c": 16.638}, "sites": [["Ca", "2d", "1/3", "2/3", 0.1027], ["Bi", "2c", 0, 0, 0.3227], ["Se", "1a", 0, 0, 0], ["Se", "2d", "1/3", "2/3", 0.4147], ["Se", "2d", "1/3", "2/3", 0.7955]], "relaxed_in": "r²SCAN+rVV10", "starting_structure": "a calculated one, made by putting other elements into a structure from the Materials Project or the Crystallography Open Database and relaxing it with the learned potential PET-OMat"}, "values": {"host_band_gap_eV": 1.53, "stable_charges": [3, -1], "transition_levels": [{"charges": "+3/-1", "above_valence_band_eV": 0.68, "below_conduction_band_eV": 0.85}]}, "ground_state": {"method": "r²SCAN+rVV10", "program": "our DFT code", "energy_above_hull_meV_per_atom": 15, "magnetic_order": "none"}, "notes_on_the_results": {"notes": ["VASP then ran DD-RSH-CAM on five of the defect's structures and on the perfect cell, with the atoms held. Those are the states that were stable in r²SCAN or might become so, and the hybrid hasn't tested any other charge. The valence-band top is the perfect cell's highest level, moved by r²SCAN's step from its k-point to the true top, and the gap of 1.5 eV is DD-RSH-CAM's by our DFT code. These values leave out spin–orbit coupling, which narrows the ground state's gap by 0.69 eV. DD-RSH-CAM's share of exact exchange falls from 100% at short range to 11% at long range, which is the inverse of the crystal's electronic permittivity, and is half way between at 0.4 Å.", "As the Fermi level rises through the gap, the defect's charge goes from +3 to −1. (+3/−1) lies 0.68 eV above the valence-band top and 0.85 eV below the conduction-band bottom. It takes more than one electron at once (negative U), and there the charge +2 lies 0.30 eV higher, +1 lies 0.12 eV higher and 0 lies 0.14 eV higher.", "Counting from the valence-band top, the study from r²SCAN+rVV10's energies, in HSE06's gap of 1.4 eV, has (+3/−1) at 0.51 eV. That puts (+3/−1) 0.93 eV below HSE06's conduction-band bottom.", "At a charge of −1, it has 3 Bi at 3.04 Å and 3 Se at 3.39 to 3.43 Å, where Se had 3 Bi at 2.85 Å, and lies 0.5 Å off the site. At a charge of +3, it has 3 Se at 2.76 to 3.32 Å and 1 Bi at 3.19 Å, where Se had 3 Bi at 2.85 Å (of which 2 Bi are now 3.79 to 3.93 Å away), and lies 1.1 Å off the site."], "on_the_method": {"known_error": "This sort of defect wasn't checked systematically, but donors' levels deeper than 0.1 eV were 0.4 eV from measured ones on average, and anion vacancies' 0.2 eV."}}, "run_times": {"this_property": ["Our DFT code, r²SCAN DFPT permittivity and Born charges with their ground state (9 atoms, 144 k-points, further k-points of its own for the field's response): 68 s on 4 vCPUs (Intel Xeon 6975P-C).", "Our DFT code, RPA@r²SCAN dielectric matrix at one q-point with its ground state (9 atoms, 4 k-points, 1,042 empty bands, 150 eV screening cutoff): 23 s on 16 vCPUs (Intel Xeon).", "Our DFT code, DD-RSH-CAM single point (9 atoms, 98 k-points): 2.3 min on 16 vCPUs (Intel Xeon).", "Our DFT code, r²SCAN single point, 2 runs (9 atoms): 6 s (36 k-points) and 13 s (225 k-points) on 4 vCPUs (AMD EPYC).", "Our DFT code, r²SCAN single point with band energies, 2 runs (9 atoms, 36 k-points): 7 s (bands at 5 k-points) and 18 s (bands at 59 k-points) on 4 vCPUs (AMD EPYC).", "Our DFT code, HSE06 single point (9 atoms, 98 k-points): 47 s on 16 vCPUs (AMD EPYC).", "Our DFT code, r²SCAN single point with band energies (9 atoms, 98 k-points, bands at 4 k-points): 9 s on 4 vCPUs (AMD EPYC).", "Our DFT code, r²SCAN DFPT Γ-point phonons, permittivity and Born charges with their ground state (9 atoms, 144 k-points, further k-points of its own for the field's response): 55 s on 16 vCPUs (AMD EPYC).", "pydefect, finite-size charge corrections, 25 runs: 2 to 3 s each on 4 vCPUs (AMD EPYC), summing to 70 s.", "Its runs, timed or not, include those on the perfect crystal, and the semilocal search for the defect's structures."]}}